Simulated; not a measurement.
{"formula": "Ca2AlGe", "space_group": "Amm2", "property": "relaxed structure and formation energy", "method": {"name": "r²SCAN", "program": "dft", "known_error": "On alloys and other crystals with few anions or none in our tests, it missed measured formation enthalpies by 0.05 eV per atom and volumes by 1.5% on average. Its competing phases and elements may have used any of our builds. Put on one zero, their energies agreed within 0.13 meV per atom in nine of ten, but about one magnetic run in fifty ended in another state."}, "notes": ["A learned potential took the relaxation's first steps, and DFT finished it. No distortion of lower symmetry was looked for, except any that an order of spins or orbitals brings, so the crystal may be unstable against one.", "The hull is built from a list of measured and predicted phases of these elements, in the same method. Most of those were relaxed by a learned potential and then loosely by DFT, which in a few left the potential's cell as it was.", "The states at the Fermi level are averaged over about 0.1 eV.", "A label such as Ca1 counts that element's sites, in the structure's order.", "The formation energy is relative to fcc Ca, fcc Al and diamond Ge.", "Our list of phases has no other structure of this formula, so none was compared."], "structure": {"cell": {"a": 4.161, "b": 4.514, "c": 11.213}, "sites": [["Ca", "2a", 0, 0, 0], ["Ca", "2b", 0.5, 0, 0.2826], ["Al", "2a", 0, 0, 0.7033], ["Ge", "2b", 0.5, 0, 0.5677]], "relaxed_in": "r²SCAN", "before_relaxation": {"source": "a calculated one from the Open Quantum Materials Database", "space_group": "Amm2", "cell": {"a": 4.17, "b": 4.511, "c": 11.213}, "sites": [["Ca", "2a", 0, 0, 0], ["Ca", "2b", 0.5, 0, 0.2818], ["Al", "2a", 0, 0, 0.7054], ["Ge", "2b", 0.5, 0, 0.5676]]}}, "values": {"formation_energy_eV_per_atom": -0.573, "energy_above_hull_meV_per_atom": 32, "cohesive_energy_eV_per_atom": 3.48, "band_gap_eV": 0.0, "states_at_fermi_level_per_eV_per_atom": 0.28, "unenhanced_sommerfeld_coefficient_mJ_per_K2_per_mol_of_atoms": 0.66, "density_g_per_cm3": 2.83, "volume_Å3_per_atom": 26.33, "magnetic_order": "none", "dimensions_of_bonding": 3, "is_polar": true, "nearest_neighbours_Å": {"Al–Ge": 2.58, "Ca–Ge": 3.16, "Ca–Al": 3.2}, "neighbours": {"Ca1": "4 Ge at 3.16 Å, 3 Al (2 at 3.21 and 1 at 3.33 Å) and 6 Ca (2 at 3.79 and 4 at 3.92 Å)", "Ca2": "4 Al at 3.20 Å, 3 Ge (1 at 3.20 and 2 at 3.30 Å) and 6 Ca (2 at 3.79 and 4 at 3.92 Å)", "Al": "2 Ge at 2.58 Å (108° apart) and 7 Ca (4 at 3.20, 2 at 3.21 and 1 at 3.33 Å)", "Ge": "2 Al at 2.58 Å (108° apart) and 7 Ca (4 at 3.16, 1 at 3.20 and 2 at 3.30 Å)"}, "lowest_mixture_of_other_formulas": [{"formula": "Ca3Al2Ge2", "space_group": "Immm", "share_of_atoms": 0.438, "formation_energy_eV_per_atom": -0.608, "structure_is_from": "the Materials Project"}, {"formula": "Ca2Ge", "space_group": "Pnma", "share_of_atoms": 0.375, "formation_energy_eV_per_atom": -0.723, "structure_is_from": "the Materials Project"}, {"formula": "CaAl2", "space_group": "Fd-3m", "share_of_atoms": 0.188, "formation_energy_eV_per_atom": -0.363, "structure_is_from": "the Materials Project"}], "energy_above_that_mixture_meV_per_atom": 32}, "notes_on_the_results": {"notes": ["The relaxed crystal is itself among the listed phases, one from OQMD.", "No moments survive from a start with parallel spins."]}, "run_times": {"relaxation_and_ground_state": ["The learned potential PET-MAD, first guess at the structure, which DFT may not use (4 atoms): 12 s on 4 vCPUs (AMD EPYC).", "r²SCAN single point, 3 runs (4 atoms): from 7 s (336 k-points, light settings) to 15 s (336 k-points, spin-polarised, light settings) on 4 vCPUs (AMD EPYC), summing to 32 s.", "r²SCAN relaxation (4 atoms, 420 k-points, 5 steps): 14 s on 4 vCPUs (AMD EPYC).", "r²SCAN relaxation (4 atoms, 2,048 k-points, 5 steps): 17 s on 16 vCPUs (AMD EPYC).", "r²SCAN single point with band energies (4 atoms, 400 k-points, bands at 351 k-points): 16 s on 4 vCPUs (AMD EPYC).", "Together these used 9.5 vCPU-minutes."]}}